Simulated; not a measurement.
{"series": "Loss of Me from PbMeₙ as a radical, in the gas", "what_changes": "the number of ligands, n", "about": "These values are gathered from the members' own records, and the series may have further members that aren't given here. A pair of members is compared in the methods that have both. The methods disagree on it if two put it in opposite orders, each by more than any stated margin, and it's otherwise too close to tell if one is within that margin. Signs are counted likewise. A percentage is null where the mean size is within the margin. Agreement between methods doesn't show that they're right.", "quantities": [{"quantity": "the reaction's enthalpy at 298 K, in kJ/mol", "methods_and_checks": ["Single points, in Gaussian bases, on PBE0-D3(BJ) structures, with shared vibrational and spin–orbit terms. CCSD(T) is in a triple-zeta basis, with MP2's correction to quadruple zeta. A member may never have been made. The check that follows covers only the members that are marked as within it. On 36 measured main-group bond enthalpies (nearly all to H, halogens or alkyls, and none of them to Ga or In), ωB97M-V is off by a mean of 10 kJ/mol (3.1%), and passes the marks that were set beforehand."], "members": [{"member": "PbMe4", "note": "It's within the check.", "ωB97M-V": 240.5, "PBE0-D3(BJ)": 230.5, "r²SCAN-D4": 208.4, "ωB97M(2)": 245.6, "CCSD(T)": 240.0}, {"member": "PbMe2", "note": "It's within the check. PbMe has a degenerate ground state, whose spin–orbit lowering (about 39 kJ/mol to first order) is treated only roughly, and may be missed in part or wholly. Every method shares that error.", "ωB97M-V": 179.7, "PBE0-D3(BJ)": 175.8, "r²SCAN-D4": 162.2, "ωB97M(2)": 182.6, "CCSD(T)": 179.1}, {"member": "PbMe", "note": "It's within the check. PbMe has a degenerate ground state, whose spin–orbit lowering (about 39 kJ/mol to first order) is treated only roughly, and may be missed in part or wholly. Every method shares that error. Pb has a degenerate ground state, whose spin–orbit lowering (about 110 kJ/mol to first order) is treated only roughly, and may be missed in part or wholly. Every method shares that error.", "ωB97M-V": 145.1, "PBE0-D3(BJ)": 142.3, "r²SCAN-D4": 129.8, "ωB97M(2)": 145.5, "CCSD(T)": 140.9}], "agreement": {"margin": 4.0, "all methods": {"on_each_member's_sign": {"agree": 3, "disagree": 0}, "on_each_pair's_order": {"agree": 3, "disagree": 0}}, "PBE0-D3(BJ) against ωB97M-V": {"on_each_member's_sign": {"agree": 3, "disagree": 0}, "on_each_pair's_order": {"agree": 3, "disagree": 0}, "mean_difference": -5.57, "mean_absolute_difference_as_percent_of_the_mean_size": 3.0, "mean_absolute_difference_in_changes_between_members_as_percent_of_their_mean_size": 7.5}, "r²SCAN-D4 against ωB97M-V": {"on_each_member's_sign": {"agree": 3, "disagree": 0}, "on_each_pair's_order": {"agree": 3, "disagree": 0}, "mean_difference": -21.6, "mean_absolute_difference_as_percent_of_the_mean_size": 11.5, "mean_absolute_difference_in_changes_between_members_as_percent_of_their_mean_size": 17.6}, "ωB97M(2) against ωB97M-V": {"on_each_member's_sign": {"agree": 3, "disagree": 0}, "on_each_pair's_order": {"agree": 3, "disagree": 0}, "mean_difference": 2.8, "mean_absolute_difference_as_percent_of_the_mean_size": 1.5, "mean_absolute_difference_in_changes_between_members_as_percent_of_their_mean_size": 4.9}, "CCSD(T) against ωB97M-V": {"on_each_member's_sign": {"agree": 3, "disagree": 0}, "on_each_pair's_order": {"agree": 3, "disagree": 0}, "mean_difference": -1.77, "mean_absolute_difference_as_percent_of_the_mean_size": 0.9, "mean_absolute_difference_in_changes_between_members_as_percent_of_their_mean_size": 3.9}}}, {"quantity": "the length of the bond that breaks, in Å", "methods_and_checks": ["Relaxed in PBE0-D3(BJ), in the DFT code. On 33 measured gas-phase bond lengths, PBE0-D3(BJ) is off by a mean of 0.009 Å (0.5%), and passes the marks that were set beforehand."], "members": [{"member": "PbMe4", "PBE0-D3(BJ)": 2.225}, {"member": "PbMe2", "PBE0-D3(BJ)": 2.278}, {"member": "PbMe", "PBE0-D3(BJ)": 2.281}]}]}